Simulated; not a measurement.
{"formula": "La6WO12", "space_group": "R-3", "property": "point defect", "of": {"defect": "Gd on La's site"}, "method": {"name": "HSE06 supercell at one k-point, with the atoms held where r²SCAN left them after a search in PBEsol, and corrected for its size, with the 4f electrons of Gd held in the core, as many as Gd³⁺ has", "program": "VASP 6.6.1, with our DFT code for the band gap and the permittivities, and pydefect 0.10.1 for the correction", "known_error": "This sort of defect wasn't checked systematically, but donors' levels deeper than 0.1 eV were 0.3 eV from measured ones on average, and anion vacancies' 0.5 eV; any level at which the 4f shell of Gd gains or loses an electron is missing, and so is any charge that needs one; it binds localised holes less deeply than our study in r²SCAN, by up to 2 eV in the widest gaps."}, "notes": ["Charges from +4 to −2 were calculated, in a supercell of 57 atoms whose images lie 9.9 Å apart. There, at one mean-value k-point, away from Γ, VASP relaxed 21 defect structures with PBEsol, and then, with r²SCAN, the best at each charge that the defect held. A relaxation stops, often at its first step in the second functional, once it is predicted to gain under 4 meV more in the first or 8 meV in the second, and that gain is counted. One that runs out of steps may have up to 50 meV left. The size correction (after Kumagai and Oba) uses a static permittivity of 20 to 29 by axis.", "The 4f electrons of Gd are held in the core, so any band edge, level or trapping that they would bring is left out.", "An electron that might trap itself beside it wasn't sought. This Gd has no valence electron left to give once the defect's charge is 0, so at +2 the further holes are on the host's atoms. Only the nearest neighbours are listed, so longer bonds may be left out.", "The remaining notes are on the crystal's structure and ground state.", "In a wide-gap oxide of Ti, V, Nb, Ta, Mo or W, the gap in r²SCAN is typically 0 to 15% below the measured edge of absorption, by our tests."], "caution": "Some of these results are doubtful; see the notes after them.", "structure": {"cell": {"a": 10.305, "c": 9.935}, "sites": [["La", "18f", 0.0477, 0.7916, 0.6487], ["W", "3a", 0, 0, 0], ["O", "18f", 0.0372, 0.8095, 0.4045], ["O", "18f", 0.04, 0.8649, 0.8937]], "relaxed_in": "r²SCAN", "starting_structure": "a calculated one from the Alexandria database"}, "values": {"host_band_gap_eV": 4.57, "stable_charges": [2, 0], "further_charges_may_be_stable": true, "transition_levels": [{"charges": "+2/0", "above_valence_band_eV": 0.93, "below_conduction_band_eV": 3.64}]}, "ground_state": {"method": "r²SCAN", "program": "our DFT code", "energy_above_hull_meV_per_atom": 0, "magnetic_order": "none"}, "notes_on_the_results": {"notes": ["VASP then ran HSE06 on five of the defect's structures and on the perfect cell, with the atoms held. Those are the states that were stable in r²SCAN or might become so, and the hybrid hasn't tested any other charge. The valence-band top is the perfect cell's highest level, moved by r²SCAN's step from its k-point to the true top, and the gap of 4.6 eV is HSE06's by our DFT code. These values leave out spin–orbit coupling, which narrows the ground state's gap by 0.10 eV.", "A charge of +3 isn't counted, since in r²SCAN the last carrier at +3 lies on the host, and is repelled by the defect.", "As the Fermi level rises through the gap, the defect's charge seems to go from +3 to +2, then 0. (+3/+2) isn't settled, and came out 0.43 eV above the valence-band top and 4.14 eV below the conduction-band bottom. (+2/0) lies 0.93 eV above the valence-band top and 3.64 eV below the conduction-band bottom. It takes more than one electron at once (negative U), and there the charge +1 lies 0.30 eV higher. No negative state was found to be stable in the gap.", "Counting from the valence-band top, the study from r²SCAN's energies, in the same gap, has (+3/+2) at 0.60 eV; (+2/+1) at 0.75 eV; (+1/0) at 0.90 eV. That study's energy at a charge of +1 isn't plain r²SCAN's, whose self-interaction tends to spread a carrier. The trapped hole's energy is taken from its orbital, as calculated in the same structure without that carrier. Not all of that study's levels are settled.", "At a charge of 0, it has 7 O at 2.25 to 2.81 Å, where La had 7 O at 2.33 to 2.77 Å. At a charge of +2, it has 7 O at 2.18 to 2.57 Å, where La had 7 O at 2.33 to 2.77 Å, and lies 0.3 Å off the site, and one O atom has moved 0.8 Å off its site, and two O have formed a bond of 1.53 Å. At a charge of +3, with one unpaired electron and 74% of the atoms' spin on two O, it has 7 O at 2.15 to 2.47 Å, where La had 7 O at 2.33 to 2.77 Å, and lies 0.4 Å off the site, and one O atom has moved 1.0 Å off its site, and two O have formed a bond of 1.42 Å.", "At a charge of +3, HSE06 leaves a force of 2.4 eV/Å, net of any in the perfect cell, on an atom, so that state might gain up to some tenths of an eV by relaxing. With self-interaction taken out, the study in r²SCAN traps a hole 0.90 eV from the valence-band top, at a charge of +1. Methods can differ by half an eV or more on such a carrier, even on one structure.", "In the study in r²SCAN, the last hole at a charge of +2 is bound hardly more deeply, if at all, than one that traps itself in the perfect crystal, which gains 0.69 eV with its self-interaction avoided. So it may belong or pass to the host, and that charge may not be stable. In such a compound of W, HSE06's gap may be too wide as well as too narrow, and the levels' depths err with it."]}, "run_times": {"this_property": ["Our DFT code, r²SCAN single point (19 atoms, 54 k-points): 10 s on 4 vCPUs (AMD EPYC).", "Our DFT code, HSE06 single point with band energies (19 atoms, 3×3×3 k-mesh, bands at 3 k-points): 98 s on 16 vCPUs (AMD EPYC).", "Our DFT code, r²SCAN single point with band energies (19 atoms, 81 k-points, bands at 4 k-points): 17 s on 4 vCPUs (AMD EPYC).", "Our DFT code, r²SCAN DFPT Γ-point phonons, permittivity and Born charges with their ground state (19 atoms, 54 k-points, further k-points of its own for the field's response): 55 s on 16 vCPUs (AMD EPYC).", "pydefect, finite-size charge corrections, 34 runs: 2 to 4 s each on 4 vCPUs, summing to 86 s.", "Its runs, timed or not, include those on the perfect crystal, and the semilocal search for the defect's structures."]}}